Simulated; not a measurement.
{"formula": "LaMgGa2Al2", "space_group": "P-3m1", "property": "optical response and colour of a metal", "method": {"name": "r²SCAN", "program": "dft", "known_error": "In our tests on 21 metals, its reflectance near 633 nm missed the measured one by 4 percentage points in the median, but by 19 to 28 in copper, TiN and AuAl₂, and in an earlier test by 38 in VN."}, "notes": ["The spectrum is that of independent particles, without local fields or spin–orbit coupling. The free electrons' damping isn't calculated, but taken as 0.1 eV. The transitions between bands are smeared by 0.1 eV, and their lifetimes, which would smooth peaks and dips, are left out.", "A reflectance is a flat surface's at normal incidence, and the colour is that of its mirror reflection in daylight. They and ε are means over polarisations. The film is free-standing and has that mean ε, and the sunlight is AM1.5G. The sphere is far smaller than the wavelength, and a value for a range is a mean over photon energy. The dip is the lowest clear local minimum from 390 to 750 nm, and its place is only rough.", "r²SCAN misplaces the f levels of La, so the transitions from or to them are unreliable.", "The lowest plasmon is taken as the first energy at which ε₁ rises through zero with an ε₂ under 2, or under 5 if that zero is sharp. The strongest peak of energy loss can lie far higher. Over 8 eV ε₁ often grazes zero, so the plasmon can be many eV wide, and another zero could have counted. Its energy hasn't been tested against measurement."], "values": {"unscreened_plasma_energy_of_free_electrons_eV": 4.72, "least_unscreened_plasma_energy_over_polarisations_eV": 2.35, "polarisation_of_plasmon_and_onset": "across c", "lowest_plasmon_eV": 13.33, "interband_onset_eV": null, "reflectance_percent": {"450 nm": 58, "550 nm": 62, "633 nm": 64, "650 nm": 64}, "permittivity_at_633_nm": {"ε1": -8.7, "ε2": 24}, "dip_in_reflectance": {"wavelength_nm": 470, "reflectance_percent": 57}, "interband_ε2": {"0.5 eV": 95, "0.75 eV": 73, "1 eV": 51, "1.25 eV": 39, "1.5 eV": 30, "2 eV": 23, "3 eV": 16, "5 eV": 7.7}, "plasmonic_quality_−ε1/ε2_at_633_nm": 0.36, "colour_CIELAB": {"L*": 83, "a*": 1, "b*": 3, "C*": 4}, "sunlight_absorbed_by_an_opaque_piece_percent": 32, "daylight_through_a_10_nm_film_percent": 20, "width_of_hyperbolic_range_eV": 0.0, "absorption_of_a_small_sphere_in_water_um2_per_um3": {"400 to 700 nm": 13, "700 to 1350 nm": 3.7}, "mean_interband_ε2_from_800_to_2500_nm": 55}, "structure": {"cell": {"a": 4.529, "c": 6.978}, "sites": [["La", "1a", 0, 0, 0], ["Mg", "1b", 0, 0, 0.5], ["Ga", "2d", "1/3", "2/3", 0.2856], ["Al", "2d", "1/3", "2/3", 0.6905]], "relaxed_in": "r²SCAN", "starting_structure": "a calculated one from the Alexandria database"}, "ground_state": {"method": "r²SCAN", "program": "dft", "energy_above_hull_meV_per_atom": 30, "magnetic_order": "none"}, "notes_on_the_results": {"notes": ["The free electrons' plasma energy is 4.72 eV (5.5 across c and 2.3 along c). The plasmon is given for light polarised across c, where the crystal conducts best. With the transitions between bands, the lowest plasmon lies at 13.33 eV, where that polarisation's ε₁ rises through zero and ε₂, with the free electrons' part, is 0.12.", "For light polarised across c, the ε₂ of the transitions between bands is already over 1 at 0.3 eV, the lowest energy that is looked at, so no onset is given. A clear window, in which it stays under 1 just above the plasmon, is looked for only where the plasmon lies under 5 eV.", "At 633 nm, depending on the polarisation, it reflects 66% across c and 60% along c, a contrast of 6 points.", "The absorption of a small sphere of it in water has no strong, clear peak between 0.5 and 5 eV, but rises to 60 μm² per μm³ by 5 eV. The sphere's plasmon needs ε₁ near −3.5 and a small ε₂.", "From 0.3 eV, the lowest energy that is looked at, to 1.13 eV, ε₁ is negative for one polarisation and positive for another, and that is the widest of several such stretches. But to count as hyperbolic it has to be larger in size than ε₂ in both, and no such range is 0.05 eV wide. Within that stretch it comes nearest at 0.42 eV, where ε is −112 + 159i across c and 41 + 69i along c."]}, "run_times": {"this_property": ["r²SCAN single point with independent-particle optics (6 atoms, 700 k-points, 77 bands, k·p interpolation between the k-points): 52 s on 4 vCPUs (AMD EPYC)."]}}